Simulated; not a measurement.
{"formula": "VSbTe4", "space_group": "C2/m", "property": "magnetic moments under pressure", "method": {"name": "r²SCAN+rVV10, from cells of slightly less and more volume with the shape and atoms relaxed, at 0 K", "program": "dft", "known_error": "In our tests of r²SCAN on three strongly magnetic metals, the net moment's fall with pressure was within 12% of the measured one in two of them, but three times too small in YFe₂, and in 29 crystals whose d ln m/d ln V was 1 or more, another meta-GGA found no magnetic order in half, and typically differed by a factor of two in the rest."}, "notes": ["Its molecules, chains or layers are only weakly bound to one another, so the modulus, and any slope per GPa, is rough.", "The values leave out spin–orbit coupling.", "The remaining notes are on the crystal's structure and ground state.", "r²SCAN+rVV10 can give a metal moments that are too large, or that the real one lacks, and can choose the wrong order."], "caution": "The crystal's structure or ground state is in some doubt; see the notes after the results.", "values": {"log_moment_slope_with_log_volume": 0.25, "hydrostatic_bulk_modulus_GPa": 26.7}, "structure": {"cell": {"a": 13.264, "b": 3.783, "c": 7.26, "beta": 99.1}, "sites": [["V", "2a", 0, 0, 0], ["Sb", "2d", 0, 0.5, 0.5], ["Te", "4i", 0.1304, 0, 0.3342], ["Te", "4i", 0.3765, 0, 0.1233]], "relaxed_in": "r²SCAN+rVV10", "starting_structure": "a calculated one from the Alexandria database"}, "ground_state": {"method": "r²SCAN+rVV10", "program": "dft", "energy_above_hull_meV_per_atom": 88, "magnetic_order": "ferromagnetic", "kind_of_order_is_decided_in_this_method": false}, "notes_on_the_results": {"notes": ["With 2% less and more volume (steps of 0.02 in ln V), and the shape and atoms relaxed, in the same magnetic order, the pressure changes by +0.59 and −0.48 GPa, which is a bulk modulus of 26.7 GPa. Each 1% of volume changes a by 0.73%, b by 0.16% and c by 0.07%, and the angles too.", "The integral of the spin density's size, which is 0.46 μB per atom, changes by −0.52% when squeezed and by +0.47% when stretched, so d ln m/d ln V is 0.25. The net moment changes by −0.018 and +0.014 μB per formula unit.", "The remaining notes are on the crystal's structure and ground state.", "The magnetic order is undecided, since the lowest states are too close to rank with confidence."]}, "run_times": {"this_property": ["r²SCAN+rVV10 relaxation in a fixed cell, 9 runs (6 atoms, 540 k-points, spin-polarised): from 23 s (1 step) to 70 s (4 steps) on 16 vCPUs (Intel Xeon), summing to 5.8 min."]}}